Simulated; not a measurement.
{"formula": "YCuZnGa2", "space_group": "I-4m2", "property": "Bader charges", "method": {"name": "r²SCAN, with Bader's analysis of the density", "program": "our DFT code", "known_error": "In our tests on over 100 crystals, our DFT code's and VASP's mean charges of an element differed by 0.01 e in the median, and by about 0.3 e at most, in perchlorates, where our DFT code's match a calculation with all the electrons."}, "notes": ["A Bader charge is not an oxidation state: in a salt it's usually smaller, and in an alloy it also counts how the atoms share the space.", "Our own script averages the atoms' charges, and gives any maximum of the density on a bond between two like atoms of a non-metal or metalloid to those atoms.", "Electrons between the atoms, as in an electride, count as an atom's unless the density has a maximum there."], "structure": {"cell": {"a": 4.105, "c": 10.304}, "sites": [["Y", "2a", 0, 0, 0], ["Cu", "2c", 0, 0.5, 0.25], ["Zn", "2d", 0, 0.5, 0.75], ["Ga", "4e", 0, 0, 0.3818]], "relaxed_in": "r²SCAN", "starting_structure": "a calculated one from the Alexandria database"}, "values": {"mean_charges_e": {"Y": 1.69, "Cu": -0.42, "Zn": -0.17, "Ga": -0.55}, "mean_basin_volumes_Å3": {"Y": 16.3, "Cu": 16.2, "Zn": 16.0, "Ga": 19.1}}, "ground_state": {"method": "r²SCAN", "program": "our DFT code", "energy_above_hull_meV_per_atom": 7, "magnetic_order": "none"}, "run_times": {"this_property": ["Our DFT code, r²SCAN single point with Bader charges (5 atoms, 972 k-points): 28 s on 4 vCPUs (Intel Xeon)."]}}